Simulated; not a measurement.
{"material": "amorphous ZrO₂", "defect": "Pt in place of Zr", "method": "These results are calculated by density functional theory, in the hybrid HSE06 unless a key names another functional. The film is modelled by 6 periodic cells, with no surface, which were chosen from 12 for a low energy and a wide gap. First the learned potential PET-MAD-S 1.6 quenched them from the melt at about 70 K/ps, with springs to keep hot anions from pairing. r²SCAN then aged each by keeping whichever of over 100 local disturbances lowered it, and r²SCAN+rVV10 relaxed it to zero stress. Plain r²SCAN then relaxed its atoms once more. Each site is a random Zr atom of a cell. The film only relaxes about the defect, and isn't melted or annealed with it, so an impurity that was there during growth may be bonded otherwise. Our plane-wave PAW DFT code relaxed each charge at fixed volume and spin, first in r²SCAN (500 eV) from distorted starts and from the neighbouring charges' structures, and then in HSE06 (450 eV) from the best of those, at Γ. Spin–orbit coupling and zero-point motion are left out. Charged cells have Kumagai and Oba's correction, and vertical levels that of Gake et al., both in our own code, with the film's dielectric constants from perturbation theory in r²SCAN, at Γ in one to three of its cells.", "known_error": "In our tests, mostly on vacancies, H and main-group guests in oxides and nitrides, a site's thermodynamic level in HSE06 moved by 0.05 eV in VASP at the same structures (root mean square), by 0.2 in a cell four times as large, and by 0.2 with 60% more starts, which moved a mean of six sites by 0.1. Most hardly moved, and a few by 1 eV or more. Those starts moved HSE06's vertical levels by 0.4 eV, and formation energies in both HSE06 and r²SCAN by 0.2, apart from two sites in Si₃N₄. Where we compared them, HSE06's gaps of such cells lay from about 1.5 eV under measured ones (SiO₂ and AlN) to about 1 over (Nb₂O₅), so whether a level near an edge is in a real film's gap isn't settled.", "check_against_measurements": "In HSE06, eleven vertical levels in amorphous oxides were 0.9 eV from measured absorption, photoemission and detrapping energies (root mean square), which misses our bar of 0.6, though an absorption also has the attraction that these leave out. The error in a change was 1.2 eV, against 2.1 for predicting none. HSE06's thermodynamic levels in two silicate glasses failed against redox potentials in melts: under 80% of pairs were in order, and changes were worse than predicting none. A melt compensates each charge and these cells don't, and the errors follow the defect's charge, by about 1 eV for each unit.", "definitions": "A level is the Fermi level at which two relaxed charges are equal in energy, whatever barrier lies between them. A vertical level keeps the atoms of its first charge, and has no attraction between electron and hole. Each method's edges are its own highest filled and lowest empty levels of the same cell with nothing added. They can be tail states, and they and the film's own traps can lie on the miscoordinated atoms that a fast quench leaves. U is the level at which a charge gains an electron less that at which it loses one. It is given only at sites where every carrier is on or beside the defect, and the spin on the Pt changes in both steps with no bond between anions made or broken, so its mean needn't be the difference of the mean levels. A carrier counts as spread if under about half of it lies in a sphere of 15 atoms' volume. So small a cell can't hold a shallow, hydrogen-like state. A state with no unpaired electron is spin-restricted. Each method has its own state of each charge, which is the lowest that it found, except that one with a spread carrier has to be 0.7 eV lower to count, and one with a carrier trapped elsewhere 0.5 eV. Charges that weren't tried can be lower, as the film itself can trap further carriers. A bond is any contact within 0.45 Å of the covalent radii's sum that no third atom bridges at over 80°. Formation energies have the Fermi level at the method's own valence edge, and exchange atoms with fcc Pt and ω-Zr. They leave out what the glass itself gained, where undoing the defect shows a gain. If the Pt held all the change, its formal valence would be the charge plus 4. An atom's spin or share is that in its Voronoi cell.", "charges_tried": ["+1", "0", "−1", "−2", "−3", "−4"], "site": "2 of 6", "place_angstrom": [5.98, 2.73, 10.94], "bonds_of_the_Zr_that_was_there_in_r2scan": "O at 2.04, O at 2.06, O at 2.07, O at 2.08, O at 2.17, O at 2.17 Å", "the_host_cells_atoms_by_number_of_bonds_in_r2scan": {"O": {"2": 3, "3": 43, "4": 26}, "Zr": {"5": 1, "6": 15, "7": 16, "8": 4}}, "structure_before_relaxing_made_from_the_r2scan_host": {"lattice_angstrom": [[10.861, 0.151, -0.11], [0.15, 10.76, 0.045], [-0.113, 0.045, 11.464]], "positions_angstrom": {"O1": [0.73, 4.31, 7.29], "O2": [6.19, 6.11, 2.67], "O3": [8.78, 1.59, 7.95], "O4": [4.35, 8.71, 2.46], "O5": [4.2, 3.57, 3.59], "O6": [9.13, 3.8, 9.23], "O7": [7.6, 9.47, 9.8], "O8": [1.07, 7.69, 3.89], "O9": [5.86, 8.81, 6.15], "O10": [7.68, 1.45, 10.52], "O11": [7.83, 4.8, 4.19], "O12": [6.76, 4.52, 10.33], "O13": [4.13, 9.44, 11.27], "O14": [4.54, 1.29, 11.32], "O15": [1.92, 7.58, 10.97], "O16": [0.41, 2.26, 9.18], "O17": [2.06, 2.89, 0.31], "O18": [6.11, 3.83, 1.19], "O19": [1.89, 5.22, 5.14], "O20": [6.24, 3.5, 5.52], "O21": [0.19, 0.56, 0.43], "O22": [4.6, 7.07, 7.99], "O23": [7.41, 7.14, 4.8], "O24": [0.77, 10.2, 3.79], "O25": [3.66, 10.44, 4.67], "O26": [0.07, 10.2, 6.84], "O27": [3.08, 10.4, 7.68], "O28": [3.69, 4.33, 6.91], "O29": [3.76, 1.9, 5.94], "O30": [10.2, -0.07, 9.42], "O31": [2.92, 2.02, 8.66], "O32": [1.68, 2.32, 4.25], "O33": [6.6, 6.89, 9.81], "O34": [0.8, 1.76, 6.66], "O35": [5.22, 6.02, 5.3], "O36": [10.17, 5.62, 4.28], "O37": [10.24, 1.79, 2.98], "O38": [8.07, 9.63, 7.39], "O39": [2.84, 6.3, 2.16], "O40": [9.06, 10.29, 1.9], "O41": [8.75, 6.04, 10.92], "O42": [6.71, 9.46, 3.83], "O43": [2.85, 5.44, 9.22], "O44": [2.15, 10.86, 10.16], "O45": [7.63, 2.49, 3.04], "O46": [9.8, 7.99, 6.16], "O47": [0.65, 5.04, 10.47], "O48": [8.58, 4.92, 1.79], "O49": [0.96, 8.74, 9.03], "O50": [7.55, 6.92, 7.42], "O51": [1.6, 6.89, 7.17], "O52": [6.26, 4.65, 7.89], "O53": [5.37, 1.07, 2.92], "O54": [9.03, 4.99, 6.86], "O55": [10.57, 6.73, 1.85], "O56": [10.1, 6.87, 8.51], "O57": [10.09, 3.06, 0.39], "O58": [6.09, 0.96, 6.67], "O59": [9.24, 8.35, 3.64], "O60": [0.41, 4.04, 2.4], "O61": [6.71, 10.44, 1.16], "O62": [7.72, 7.58, 1.28], "O63": [10.16, 8.82, 0.2], "O64": [8.83, 10.87, 4.72], "O65": [4.8, 6.33, 11.43], "O66": [9.67, 2.81, 5.3], "O67": [4.3, 3.73, 10.22], "O68": [3.55, 7.81, 4.91], "O69": [1.77, 8.99, 1.58], "O70": [2.76, 0.76, 2.15], "O71": [5.67, 1.89, 8.96], "O72": [5.43, 10.08, 8.53], "Zr73": [6.92, 5.76, 0.53], "Zr74": [5.48, 7.71, 4.08], "Zr75": [2.1, 3.29, 6.04], "Zr76": [3.45, 6.35, 6.39], "Zr77": [9.7, 1.86, 10.3], "Zr78": [2.2, 3.52, 9.95], "Zr79": [10.01, 8.99, 7.95], "Zr80": [4.66, 10.47, 6.44], "Zr81": [8.51, 6.56, 3.11], "Zr82": [-0.11, 6.03, 6.3], "Zr83": [7.44, 0.43, 2.96], "Zr84": [0.94, 1.93, 1.68], "Zr85": [8.24, 5.58, 8.99], "Zr86": [4.92, 5.52, 9.45], "Zr87": [8.14, 9.26, 0.3], "Zr88": [8.09, 9.03, 5.37], "Zr89": [9.41, 3.56, 3.41], "Zr90": [4.7, 10.61, 1.38], "Zr91": [6.38, 8.25, 8.31], "Zr92": [7.22, 0.53, 8.55], "Zr93": [1.25, 6.65, 9.27], "Zr94": [5.25, 2.88, 7.09], "Zr95": [7.05, 5.39, 6.02], "Zr96": [2.51, 9.1, 3.61], "Zr97": [10.63, 8.91, 2.32], "Zr98": [10.33, 5.08, 0.46], "Zr99": [10.6, 0.93, 4.9], "Zr100": [3.9, 0.38, 9.58], "Zr101": [9.94, 3.18, 7.4], "Zr102": [0.9, 9.53, 11.03], "Zr103": [3.56, 7.54, 0.77], "Zr104": [1.12, 0.43, 8.23], "Zr105": [6.09, 3.96, 3.24], "Zr106": [1.28, 5.77, 3.23], "Zr107": [3.61, 1.68, 3.81], "Pt108": [5.98, 2.73, 10.94]}}, "gap_in_hse06_ev": 5.35, "gap_in_r2scan_ev": 4.2, "levels": [{"charges": "+1/0", "above_valence_edge_in_hse06_ev": 1.11, "below_conduction_edge_in_hse06_ev": 4.24, "above_valence_edge_in_r2scan_ev": 0.59}, {"charges": "0/−1", "above_valence_edge_in_hse06_ev": 2.87, "below_conduction_edge_in_hse06_ev": 2.47, "above_valence_edge_in_r2scan_ev": 2.13}, {"charges": "−1/−2", "above_valence_edge_in_hse06_ev": 3.32, "below_conduction_edge_in_hse06_ev": 2.03, "above_valence_edge_in_r2scan_ev": 2.65}, {"charges": "−2/−3", "above_valence_edge_in_hse06_ev": 4.14, "below_conduction_edge_in_hse06_ev": 1.21, "above_valence_edge_in_r2scan_ev": 3.27}, {"charges": "−3/−4", "above_valence_edge_in_hse06_ev": 4.87, "below_conduction_edge_in_hse06_ev": 0.48, "above_valence_edge_in_r2scan_ev": 4.03, "notes_on_hse06": ["Here a carrier lies mainly on the film's atoms beyond the defect's first neighbours at charge −4, in a trap that the film has anyway or that the defect made."]}], "vertical_levels": [{"from_charge": "+1", "to_charge": "0", "above_valence_edge_in_hse06_ev": 2.17, "below_conduction_edge_in_hse06_ev": 3.18}, {"from_charge": "0", "to_charge": "+1", "above_valence_edge_in_hse06_ev": 0.22, "below_conduction_edge_in_hse06_ev": 5.13}, {"from_charge": "0", "to_charge": "−1", "above_valence_edge_in_hse06_ev": 4.84, "below_conduction_edge_in_hse06_ev": 0.51}, {"from_charge": "−1", "to_charge": "0", "above_valence_edge_in_hse06_ev": 1.43, "below_conduction_edge_in_hse06_ev": 3.92}, {"from_charge": "−1", "to_charge": "−2", "above_valence_edge_in_hse06_ev": 4.79, "below_conduction_edge_in_hse06_ev": 0.56}, {"from_charge": "−2", "to_charge": "−1", "above_valence_edge_in_hse06_ev": 1.89, "below_conduction_edge_in_hse06_ev": 3.46}, {"from_charge": "−3", "to_charge": "−2", "above_valence_edge_in_hse06_ev": 2.39, "below_conduction_edge_in_hse06_ev": 2.96}, {"from_charge": "−3", "to_charge": "−4", "above_valence_edge_in_hse06_ev": 5.14, "below_conduction_edge_in_hse06_ev": 0.21}], "u_by_charge_in_hse06_ev": {"0": 1.77, "−1": 0.45, "−2": 0.81}, "states_in_hse06": [{"charge": "+1", "unpaired_electrons": 1, "carriers": "on or beside the defect", "lowest_of_the_charges_tried_at_fermi_levels": "below 1.11 eV", "formation_energy_in_r2scan_ev": 9.22, "correction_included_in_hse06_ev": 0.06, "bonds_of_the_added_Pt": "O at 1.91, O at 1.92, O at 1.97, O at 1.97, O at 1.99, O at 2.11 Å", "atoms_with_most_spin": [{"atom": "O18", "spin": 0.53, "from_the_added_atom_angstrom": 1.9, "bonds": "Pt at 1.91, Zr at 2.23, Zr at 2.37 Å"}, {"atom": "Pt108", "spin": 0.32}], "unpaired_electrons_tried_in_either_method": [1, 3, 5], "starts": {"HSE06": 3, "r²SCAN": 11}, "largest_force_ev_per_angstrom": 0.023, "relaxed_positions_of_atoms_that_moved_over_0.15_angstrom": {"O2": [6.29, 5.86, 2.51], "O5": [4.29, 3.54, 3.47], "O14": [4.76, 1.23, 11.23], "O18": [6.21, 3.56, 1.0], "O61": [6.72, 10.3, 1.23], "Zr74": [5.42, 7.9, 4.25], "Pt108": [5.92, 2.77, 10.75]}}, {"charge": "0", "unpaired_electrons": 0, "carriers": "on or beside the defect", "lowest_of_the_charges_tried_at_fermi_levels": "above 1.11 eV and below 2.87 eV", "formation_energy_in_r2scan_ev": 9.81, "bonds_of_the_added_Pt": "O at 1.94, O at 1.97, O at 1.97, O at 1.99, O at 2.06, O at 2.20 Å", "unpaired_electrons_tried_in_either_method": [0, 2, 4], "starts": {"HSE06": 1, "r²SCAN": 11}, "largest_force_ev_per_angstrom": 0.042, "relaxed_positions_of_atoms_that_moved_over_0.15_angstrom": {"O5": [4.33, 3.54, 3.5], "O14": [4.74, 1.25, 11.24], "O32": [1.8, 2.49, 4.21], "O67": [4.3, 3.81, 10.37], "Zr105": [6.19, 3.89, 3.09], "Pt108": [5.9, 2.79, 10.76]}}, {"charge": "−1", "unpaired_electrons": 1, "carriers": "on or beside the defect", "lowest_of_the_charges_tried_at_fermi_levels": "above 2.87 eV and below 3.32 eV", "formation_energy_in_r2scan_ev": 11.94, "correction_included_in_hse06_ev": 0.07, "bonds_of_the_added_Pt": "O at 1.97, O at 2.02, O at 2.02, O at 2.03, O at 2.10 Å", "atoms_with_most_spin": [{"atom": "Pt108", "spin": 0.66}, {"atom": "O67", "spin": 0.22, "from_the_added_atom_angstrom": 2.1, "bonds": "Zr at 2.01, Zr at 2.05, Pt at 2.10 Å"}], "unpaired_electrons_tried_in_either_method": [1, 3], "starts": {"HSE06": 1, "r²SCAN": 16}, "largest_force_ev_per_angstrom": 0.016, "relaxed_positions_of_atoms_that_moved_over_0.15_angstrom": {"O5": [4.34, 3.55, 3.55], "O7": [8.07, 9.13, 9.54], "O10": [7.98, 0.74, 10.57], "O32": [1.82, 2.51, 4.2], "O38": [8.01, 9.71, 7.26], "O58": [5.99, 0.98, 6.85], "O61": [6.71, 10.28, 1.2], "O67": [4.16, 3.83, 10.17], "O71": [5.81, 1.93, 9.13], "O72": [5.55, 10.03, 8.76], "Zr79": [9.86, 8.96, 8.12], "Zr87": [8.26, 9.4, 0.18], "Zr105": [6.19, 3.93, 3.12], "Pt108": [5.86, 2.86, 10.93]}}, {"charge": "−2", "unpaired_electrons": 0, "carriers": "on or beside the defect", "lowest_of_the_charges_tried_at_fermi_levels": "above 3.32 eV and below 4.14 eV", "formation_energy_in_r2scan_ev": 14.59, "correction_included_in_hse06_ev": 0.29, "bonds_of_the_added_Pt": "O at 1.98, O at 2.02, O at 2.03, O at 2.06 Å", "other_minima": [{"uncorrected_energy_over_this_in_hse06_ev": 0.92, "unpaired_electrons": 2}], "unpaired_electrons_tried_in_either_method": [0, 2], "starts": {"HSE06": 2, "r²SCAN": 21}, "largest_force_ev_per_angstrom": 0.017, "relaxed_positions_of_atoms_that_moved_over_0.15_angstrom": {"O7": [8.09, 9.11, 9.52], "O10": [8.03, 0.68, 10.57], "O17": [2.15, 2.89, 0.12], "O18": [6.05, 3.97, 1.2], "O20": [6.17, 3.52, 5.68], "O27": [3.14, 10.25, 7.67], "O28": [3.62, 4.4, 6.79], "O30": [10.36, -0.05, 9.4], "O31": [2.9, 1.83, 8.6], "O32": [1.82, 2.55, 4.17], "O37": [10.39, 1.83, 3.0], "O38": [8.01, 9.72, 7.24], "O43": [2.81, 5.55, 9.52], "O58": [5.94, 1.02, 6.91], "O61": [6.71, 10.29, 1.21], "O67": [4.21, 3.71, 9.17], "O71": [5.81, 1.83, 9.23], "O72": [5.55, 9.99, 8.77], "Zr78": [2.17, 3.51, 9.76], "Zr79": [9.85, 8.96, 8.11], "Zr87": [8.25, 9.4, 0.17], "Zr94": [5.14, 2.94, 7.36], "Pt108": [5.84, 2.86, 11.01]}}, {"charge": "−3", "unpaired_electrons": 1, "carriers": "on or beside the defect", "lowest_of_the_charges_tried_at_fermi_levels": "above 4.14 eV and below 4.87 eV", "formation_energy_in_r2scan_ev": 17.86, "correction_included_in_hse06_ev": 0.62, "bonds_of_the_added_Pt": "O at 1.98, O at 2.00, O at 2.15 Å", "atoms_with_most_spin": [{"atom": "Pt108", "spin": 0.63}, {"atom": "O67", "spin": 0.12, "from_the_added_atom_angstrom": 2.2, "bonds": "Zr at 2.03, Zr at 2.04, Pt at 2.15 Å"}], "other_minima": [{"uncorrected_energy_over_this_in_hse06_ev": 0.29, "unpaired_electrons": 1}], "unpaired_electrons_tried_in_either_method": [1, 3], "starts": {"HSE06": 2, "r²SCAN": 17}, "largest_force_ev_per_angstrom": 0.035, "relaxed_positions_of_atoms_that_moved_over_0.15_angstrom": {"O2": [6.34, 6.76, 2.64], "O5": [4.08, 3.51, 3.78], "O7": [8.09, 9.12, 9.51], "O10": [7.96, 0.75, 10.49], "O11": [7.66, 4.78, 4.06], "O12": [6.68, 4.64, 10.42], "O13": [4.09, 9.44, 11.42], "O14": [4.4, 1.25, 11.26], "O18": [6.05, 4.4, 1.61], "O30": [10.34, -0.07, 9.38], "O31": [3.02, 2.2, 8.59], "O38": [8.04, 9.7, 7.23], "O45": [7.76, 2.39, 3.0], "O53": [5.45, 1.21, 3.15], "O62": [7.96, 7.71, 1.06], "O63": [10.28, 8.9, 0.12], "O67": [4.12, 3.85, 10.51], "O72": [5.54, 10.02, 8.67], "Zr73": [6.96, 5.91, 0.49], "Zr79": [9.88, 8.96, 8.12], "Zr85": [8.1, 5.45, 9.03], "Zr87": [8.28, 9.46, 0.12], "Zr88": [8.26, 9.06, 5.33], "Zr100": [3.98, 0.57, 9.46], "Zr102": [1.04, 9.56, 10.98], "Zr105": [6.04, 3.48, 3.37], "Pt108": [5.16, 2.86, 12.13]}}, {"charge": "−4", "unpaired_electrons": 2, "carriers": "some trapped elsewhere in the film", "lowest_of_the_charges_tried_at_fermi_levels": "above 4.87 eV", "formation_energy_in_r2scan_ev": 21.89, "correction_included_in_hse06_ev": 1.15, "bonds_of_the_added_Pt": "O at 1.99, O at 2.01, O at 2.16 Å", "atoms_with_most_spin": [{"atom": "Pt108", "spin": 0.64}, {"atom": "Zr80", "spin": 0.27, "from_the_added_atom_angstrom": 6.4, "bonds": "O at 2.02, O at 2.02, O at 2.08, O at 2.10, O at 2.27, O at 2.38 Å"}, {"atom": "Zr100", "spin": 0.27, "from_the_added_atom_angstrom": 3.7, "bonds": "O at 2.02, O at 2.07, O at 2.09, O at 2.09, O at 2.22, O at 2.22 Å"}, {"atom": "O67", "spin": 0.12, "from_the_added_atom_angstrom": 2.2, "bonds": "Zr at 2.03, Zr at 2.04, Pt at 2.16 Å"}], "unpaired_electrons_tried_in_either_method": [0, 2], "starts": {"HSE06": 2, "r²SCAN": 15}, "largest_force_ev_per_angstrom": 0.025, "relaxed_positions_of_atoms_that_moved_over_0.15_angstrom": {"O2": [6.32, 6.75, 2.64], "O4": [4.3, 8.8, 2.57], "O5": [4.08, 3.51, 3.71], "O7": [8.09, 9.1, 9.52], "O10": [7.98, 0.74, 10.5], "O11": [7.65, 4.77, 4.06], "O12": [6.67, 4.65, 10.42], "O13": [4.04, 9.4, 11.47], "O14": [4.41, 1.22, 11.16], "O18": [6.06, 4.35, 1.58], "O31": [3.03, 2.35, 8.44], "O38": [8.05, 9.69, 7.25], "O44": [2.25, 10.93, 10.03], "O45": [7.77, 2.38, 2.99], "O53": [5.45, 1.21, 3.15], "O62": [7.96, 7.71, 1.06], "O63": [10.3, 8.91, 0.12], "O67": [4.11, 3.84, 10.48], "O72": [5.54, 10.05, 8.63], "Zr79": [9.86, 8.94, 8.13], "Zr81": [8.38, 6.65, 3.07], "Zr85": [8.08, 5.46, 9.03], "Zr87": [8.3, 9.46, 0.12], "Zr90": [4.71, 10.74, 1.29], "Zr100": [3.97, 0.67, 9.27], "Zr102": [1.09, 9.59, 10.98], "Zr105": [6.04, 3.46, 3.36], "Pt108": [5.18, 2.83, 12.06]}}]}